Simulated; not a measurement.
{"formula": "ZrCo4Al", "space_group": "F-43m", "property": "magnetic moments under pressure", "method": {"name": "r²SCAN, from cells of slightly less and more volume with the shape and atoms relaxed, at 0 K", "program": "dft", "known_error": "In our tests of r²SCAN on three strongly magnetic metals, the net moment's fall with pressure was within 12% of the measured one in two of them, but three times too small in YFe₂, and in 29 crystals whose d ln m/d ln V was 1 or more, another meta-GGA found no magnetic order in half, and typically differed by a factor of two in the rest."}, "notes": ["The remaining notes are on the crystal's structure and ground state.", "r²SCAN puts the magnetic metals Cr, Fe and Co too low in energy beside many of their compounds, so one that has been made can seem unstable, most of all where that element is among its competing phases.", "r²SCAN can give a metal moments that are too large, or that the real one lacks, and can choose the wrong order."], "caution": "Some of these results are doubtful; see the notes after them.", "values": {"log_moment_slope_with_log_volume": 1.84, "hydrostatic_bulk_modulus_GPa": 160}, "structure": {"cell": {"a": 6.787}, "sites": [["Zr", "4a", 0, 0, 0], ["Co", "16e", 0.6252, 0.6252, 0.6252], ["Al", "4c", 0.25, 0.25, 0.25]], "relaxed_in": "r²SCAN", "starting_structure": "a calculated one from the Materials Project"}, "ground_state": {"method": "r²SCAN", "program": "dft", "energy_above_hull_meV_per_atom": 79, "magnetic_order": "ferromagnetic"}, "notes_on_the_results": {"notes": ["With 2% less and more volume (steps of 0.02 in ln V), and the shape and atoms relaxed, in the same magnetic order, the pressure changes by +3.43 and −2.95 GPa, which is a bulk modulus of 160 GPa.", "The integral of the spin density's size, which is 1.24 μB per atom, changes by −3.32% when squeezed and by +4.04% when stretched, so d ln m/d ln V is 1.84. The net moment changes by −0.170 and +0.261 μB per formula unit.", "In this method a strain lowers the structure's energy, so it is mechanically unstable, and these results are for it with its symmetry kept."]}, "run_times": {"this_property": ["r²SCAN relaxation in a fixed cell, 3 runs (6 atoms, 11×11×11 k-mesh, spin-polarised): from 6 s (1 step) to 31 s (3 steps) on 16 vCPUs, summing to 44 s."]}}